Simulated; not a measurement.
{"formula": "VFeIrZn", "space_group": "F-43m", "property": "Mössbauer parameters", "of": {"nucleus": "193Ir"}, "method": {"name": "r²SCAN", "program": "dft", "known_error": "These runs use the DFT code's usual PAW data, as the ground state did."}, "notes": ["The hyperfine field rests on the calculated magnetic order, leaves out its orbital and dipolar parts, which can be as large, and isn't given as a value. It has hardly been tested at this nucleus, and may be several times off.", "Spin–orbit coupling is left out, which can move the gradients at and beside Ir. In our tests it moved some heavy elements' by next to nothing, and Bi's in Bi₂Se₃ by over half.", "The gradients are those of the magnetic state, whose order, uneven filling of the orbitals or slight distortion can give a site a gradient or an asymmetry that the structure's symmetry forbids.", "The remaining notes are on the crystal's structure and ground state.", "r²SCAN puts the magnetic metals Cr, Fe and Co too low in energy beside many of their compounds, so one that has been made can seem unstable, most of all where that element is among its competing phases.", "r²SCAN can give a metal moments that are too large, or that the real one lacks, and can choose the wrong order."], "structure": {"cell": {"a": 5.93}, "sites": [["V", "4a", 0, 0, 0], ["Fe", "4c", 0.25, 0.25, 0.25], ["Ir", "4d", 0.75, 0.75, 0.75], ["Zn", "4b", 0.5, 0.5, 0.5]], "relaxed_in": "r²SCAN", "starting_structure": "a calculated one from the Open Quantum Materials Database"}, "values": {"sites": {"Ir": {"isomer_shift_mm_per_s": 1.02, "quadrupole_splitting_mm_per_s": 0.16, "Vzz_1e21_V_per_m2": 1.05, "asymmetry": 0, "Vzz_axis": "along ⟨100⟩", "contact_hyperfine_field_T": null}}}, "ground_state": {"method": "r²SCAN", "program": "dft", "energy_above_hull_meV_per_atom": 77, "magnetic_order": "antiferromagnetic"}, "notes_on_the_results": {"notes": ["The parameters are for atoms at rest. Velocities are for the γ ray of 73 keV. The splitting has the sign of eQVzz, for the ground level's tabulated quadrupole moment Q of +751 mb (Stone, IAEA, INDC(NDS)-0833, 2021).", "At Ir the calculation gives a contact hyperfine field of size 3.6 T.", "By Löwdin's projections in the DFT code, Ir's d orbitals hold 8.17 electrons, and dxy + dx²−y² − (dxz + dyz)/2 − dz² is +0.01, with z along the axis of Vzz. These counts move charge from anions to cations, so they compare only between sites with like neighbours, and to about 0.03 electron. A positive imbalance makes Vzz more positive, but uneven p orbitals, which aren't counted, often outweigh it.", "The isomer shift is against Ir metal, from the density at the nucleus by a straight line that is fitted to the measured shifts of 7 sites. So few sites make the known error itself unsure, and five of them are complex ions, which we calculated in salts of our own choice.", "The structure's symmetry would allow no gradient at Ir, but the magnetic order, or a distortion too slight to be shown, breaks that symmetry."]}, "run_times": {"this_property": ["r²SCAN single point with electric field gradients (8 atoms, 3,872 k-points, spin-polarised): 69 s on 16 vCPUs (Intel Xeon).", "r²SCAN single point with electric field gradients on a coarser k-mesh as a check (8 atoms, 1,694 k-points, spin-polarised): 2.3 min on 4 vCPUs (Intel Xeon).", "r²SCAN single point (8 atoms, 810 k-points, spin-polarised): 2.0 min on 4 vCPUs (AMD EPYC).", "Together these used 36 vCPU-minutes."]}}